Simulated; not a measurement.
{"formula": "YAmV2O8", "space_group": "I-4m2", "property": "effective masses", "method": {"name": "r²SCAN without spin–orbit coupling or phonons, as the bare bands' conductivity masses, averaged over each edge's carriers at 300 K", "program": "The DFT code and BoltzTraP2 26.3.1"}, "notes": ["A carrier's mass is the harmonic mean over directions.", "The distance to the next band is the least at one k-point, among the states within 0.1 eV of the edge.", "The masses are averaged over magnetic domains.", "The moments are held in their order, which a real crystal may have lost at 300 K. Another order, even of nearly the same energy, can halve or double a heavy mass.", "Values are capped at 50 mₑ. A heavier mass is only rough, and the interpolation's noise can make it far too light.", "In reality an actinide's 5f bands are much changed by spin–orbit coupling and by correlation, which are left out, so the figures for any edge that is made of them are only a rough guide.", "The remaining notes are on the crystal's structure and ground state.", "Nearly all the compounds of Am from which the hull is built are copies of like elements' compounds, so a missing competing phase is likelier than usual.", "A partly filled 5f shell has several states in r²SCAN, and a calculation can end in one that is up to 0.1 eV per atom above the lowest, with another gap and another ranking of the magnetic orders. In our tests against measurement, r²SCAN bound trivalent americium too weakly, by about 0.8 eV for each Am atom, and tetravalent by 0.4. So it can make americium divalent where it really isn't.", "The ground state's moments on americium are the spins alone, without the orbital moments that spin–orbit coupling brings. In trivalent americium, the usual kind, the orbital moment cancels the spin, so americium may really have no moment.", "r²SCAN puts the filled 5f levels of americium too high and the empty ones too low, so the real gap may be much wider than r²SCAN's, as it was by 1.5 to 2 eV in our tests of three dioxides.", "The ground state's two gaps alone don't show whether spin–orbit coupling has inverted the bands.", "With spin–orbit coupling a gap in r²SCAN is usually too narrow, unless the bands are inverted, so it needn't be nearer the real one than the gap without.", "r²SCAN can choose the wrong magnetic order, or give one to a crystal that really has none."], "caution": "Some of these results are doubtful; see the notes after them.", "structure": {"cell": {"a": 7.215, "c": 6.347}, "sites": [["Y", "2a", 0, 0, 0], ["Am", "2c", 0, 0.5, 0.25], ["V", "2b", 0, 0, 0.5], ["V", "2d", 0, 0.5, 0.75], ["O", "8i", 0.1801, 0, 0.6752], ["O", "8i", 0.3148, 0, 0.0817]], "relaxed_in": "r²SCAN", "starting_structure": "a guess, made by putting other elements into another crystal's structure, with its cell estimated from like compounds, by learned potentials and a fit to DFT's volumes"}, "values": {"electron_mass_mₑ": 39, "electron_masses_by_direction_mₑ": {"in the ab plane": "over 50", "along c": 25}, "electron_density_of_states_mass_mₑ": 21, "effective_density_of_conduction_states_at_300_K_per_cm3": 2.3e+21, "distance_to_the_next_conduction_band_of_its_spin_eV": 0.52, "hole_mass_mₑ": "over 50", "hole_masses_by_direction_mₑ": {"in the ab plane": "over 50", "along c": 18}, "hole_density_of_states_mass_mₑ": 22, "effective_density_of_valence_states_at_300_K_per_cm3": 2.6e+21, "distance_to_the_next_valence_band_of_its_spin_eV": 0.09}, "ground_state": {"method": "r²SCAN", "program": "dft", "energy_above_hull_meV_per_atom": 4, "magnetic_order": "antiferromagnetic"}, "notes_on_the_results": {"notes": ["Electrons: 52 mₑ in the ab plane and 25.3 along c, with a harmonic mean of 38.5. Their density-of-states mass, with all bands and valleys, is 20.6 mₑ. At the edge's own wavevector, the next band of its spin lies 1.01 eV higher. Among the states within 0.1 eV of the edge, that vertical distance falls to about 0.52 eV.", "Holes: 1500 mₑ in the ab plane and 18.0 along c, with a harmonic mean of 53. Their density-of-states mass, with all bands and valleys, is 22.2 mₑ. At the edge's own wavevector, the next band of its spin lies 0.19 eV lower. Among the states within 0.1 eV of the edge, that vertical distance falls to about 0.09 eV.", "The gap of these bands, 0.67 eV, is well under HSE06's, 2.88, so their edges may be other states than the real ones, or have other shapes.", "The magnetic cell is twice as large as the crystal's primitive cell. That folds the bands, so the next band can be the same one, brought from another wavevector."], "on_the_method": {"known_error": "We have no test on magnets or on bands as narrow as its electrons' and holes', whose masses depend strongly on the functional, and whose real carriers often hop as small polarons."}}, "run_times": {"this_property": ["r²SCAN single point with band energies, 5 runs (24 atoms, 108 k-points, spin-polarised): from 2.4 min (bands at 40 k-points) to 7.6 min (bands at 320 k-points) on 16 vCPUs (Intel Xeon), summing to 22 min.", "BoltzTraP2, band interpolation and Boltzmann transport (24 atoms, 8 bands, 40 irreducible k-points): 4 s on 4 vCPUs (Intel Xeon).", "Together these used 5.8 vCPU-hours."]}}